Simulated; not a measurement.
{"formula": "Ni2Rh4Sn2B", "space_group": "I4/mmm", "property": "optical response and colour of a metal", "method": {"name": "r²SCAN", "program": "dft", "known_error": "In our tests on 21 metals, its reflectance near 633 nm missed the measured one by 4 percentage points in the median, but by 19 to 28 in copper, TiN and AuAl₂, and in an earlier test by 38 in VN."}, "notes": ["The spectrum is that of independent particles, without local fields or spin–orbit coupling. The free electrons' damping isn't calculated, but taken as 0.1 eV. The transitions between bands are smeared by 0.1 eV, and their lifetimes, which would smooth peaks and dips, are left out.", "A reflectance is a flat surface's at normal incidence, and the colour is that of its mirror reflection in daylight. They and ε are means over polarisations. The film is free-standing and has that mean ε, and the sunlight is AM1.5G. The sphere is far smaller than the wavelength, and a value for a range is a mean over photon energy.", "These are the figures of the magnetic order that is given, and can change much with that order. The plasma energy and colour can be far off if the moments are false.", "The lowest plasmon is taken as the first energy at which ε₁ rises through zero with an ε₂ under 2, or under 5 if that zero is sharp. The strongest peak of energy loss can lie far higher. Over 8 eV ε₁ often grazes zero, so the plasmon can be many eV wide, and another zero could have counted. Its energy hasn't been tested against measurement."], "caution": "The crystal's structure or ground state is in some doubt; see the notes after the results.", "values": {"unscreened_plasma_energy_of_free_electrons_eV": 2.57, "least_unscreened_plasma_energy_over_polarisations_eV": 2.36, "polarisation_of_plasmon_and_onset": "across c", "lowest_plasmon_eV": 15.63, "interband_onset_eV": null, "reflectance_percent": {"450 nm": 55, "550 nm": 63, "633 nm": 63, "650 nm": 63}, "permittivity_at_633_nm": {"ε1": -6.0, "ε2": 24}, "interband_ε2": {"0.5 eV": 31, "0.75 eV": 65, "1 eV": 69, "1.25 eV": 57, "1.5 eV": 38, "2 eV": 24, "3 eV": 10, "5 eV": 8.0}, "plasmonic_quality_−ε1/ε2_at_633_nm": 0.25, "colour_CIELAB": {"L*": 83, "a*": -2, "b*": 7, "C*": 7}, "sunlight_absorbed_by_an_opaque_piece_percent": 37, "daylight_through_a_10_nm_film_percent": 21, "width_of_hyperbolic_range_eV": 0.0, "absorption_of_a_small_sphere_in_water_um2_per_um3": {"400 to 700 nm": 17, "700 to 1350 nm": 3.3}, "mean_interband_ε2_from_800_to_2500_nm": 55}, "structure": {"cell": {"a": 5.669, "c": 7.611}, "sites": [["Ni", "4e", 0, 0, 0.2592], ["Rh", "8h", 0.2547, 0.2547, 0], ["Sn", "4d", 0, 0.5, 0.25], ["B", "2a", 0, 0, 0]], "relaxed_in": "r²SCAN", "starting_structure": "a calculated one from the Alexandria database"}, "ground_state": {"method": "r²SCAN", "program": "dft", "energy_above_hull_meV_per_atom": 9, "magnetic_order": "ferromagnetic", "kind_of_order_is_decided_in_this_method": false}, "notes_on_the_results": {"notes": ["The free electrons' plasma energy is 2.57 eV (2.7 across c and 2.4 along c). The plasmon is given for light polarised across c, where the crystal conducts best. That polarisation's ε₁ first rises through zero at 0.31 eV, but with an ε₂ of 42 that is too damped to count as a plasmon. The lowest zero that is sharp, or has little loss, is the plasmon at 15.63 eV.", "Up to 8 eV, the mean ε₂ of the transitions between bands has a local peak of 70 at 1.0 eV. For light polarised across c, the ε₂ of the transitions between bands is already over 1 at 0.3 eV, the lowest energy that is looked at, so no onset is given. A clear window, in which it stays under 1 just above the plasmon, is looked for only where the plasmon lies under 5 eV.", "At 633 nm, by axis, ε is −0.65 + 26i across c and −17 + 21i along c. Depending on the polarisation, it reflects 58% across c and 72% along c, a contrast of 14 points.", "The absorption of a small sphere of it in water has no strong, clear peak between 0.5 and 5 eV, but rises to 45 μm² per μm³ by 5 eV. The sphere's plasmon needs ε₁ near −3.5 and a small ε₂.", "From 5.70 eV to 6.27 eV, ε₁ is negative for one polarisation and positive for another, and that is the widest of several such stretches. But to count as hyperbolic it has to be larger in size than ε₂ in both, and no such range is 0.05 eV wide. Within that stretch it comes nearest at 6.15 eV, where ε is 1.3 + 9.1i across c and −0.97 + 7.0i along c.", "The remaining notes are on the crystal's structure and ground state.", "The magnetic order is undecided, since the lowest states are too close to rank with confidence. DFT often gives a metal weak moments that the real one lacks, so this one's may not be real."]}, "run_times": {"this_property": ["r²SCAN single point with independent-particle optics (9 atoms, 9×9×9 k-mesh, 140 bands, k·p interpolation between the k-points, spin-polarised): 3.5 min on 4 vCPUs (AMD EPYC)."]}}